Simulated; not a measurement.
{"formula": "RbPaS3", "space_group": "Pm-3m", "property": "point defect", "of": {"defect": "S vacancy"}, "method": {"name": "HSE06 supercell at one k-point, with the atoms held where r²SCAN+rVV10 left them after a search in PBEsol, and corrected for its size", "program": "VASP 6.6.1, with our DFT code for the band gap and the permittivities, and pydefect 0.10.1 for the correction", "known_error": "Seven anion vacancies' levels were 0.5 eV from measured ones on average."}, "notes": ["Charges from +2 to 0 were calculated, in a supercell of 50 atoms whose images lie 11.7 Å apart. There, at one mean-value k-point, away from Γ, VASP relaxed six defect structures with PBEsol, and then, with r²SCAN+rVV10, the best at each charge that the defect held. A relaxation stops, often at its first step in the second functional, once it is predicted to gain under 4 meV more in the first or 8 meV in the second, and that gain is counted. One that runs out of steps may have up to 50 meV left. The size correction (after Kumagai and Oba) uses a static permittivity of 26.", "The remaining notes are on the crystal's structure and ground state.", "Few compounds of Pa have been made, so a missing competing phase is likelier than usual.", "The gap in r²SCAN+rVV10 is typically 20 to 30% too narrow, by our tests.", "With spin–orbit coupling a gap in r²SCAN+rVV10 is usually too narrow, so it needn't be nearer the real one than the gap without."], "caution": "Some of these results are doubtful; see the notes after them.", "structure": {"cell": {"a": 5.238}, "sites": [["Rb", "1a", 0, 0, 0], ["Pa", "1b", 0.5, 0.5, 0.5], ["S", "3c", 0, 0.5, 0.5]], "relaxed_in": "r²SCAN+rVV10", "starting_structure": "a calculated one from the Open Quantum Materials Database"}, "values": {"stable_charges": null, "transition_levels": null}, "ground_state": {"method": "r²SCAN+rVV10", "program": "our DFT code", "energy_above_hull_meV_per_atom": 0, "magnetic_order": "none"}, "notes_on_the_results": {"notes": ["VASP then ran HSE06 on three of the defect's structures and on the perfect cell, with the atoms held. Those are the states that were stable in r²SCAN or might become so, and the hybrid hasn't tested any other charge. The valence-band top is the perfect cell's highest level, moved by r²SCAN's step from its k-point to the true top, and the gap of 2.1 eV is HSE06's by our DFT code. These values leave out spin–orbit coupling, which narrows the ground state's gap by 0.28 eV.", "Its levels in HSE06 aren't settled, since not every run finished soundly.", "Counting from the valence-band top, the study from r²SCAN+rVV10's energies, in the same gap, has (+2/+1) at 1.12 eV; (+1/0) at 2.12 eV.", "These further numbers aren't settled. By HSE06's own states, at +2 and +1, (+2/+1) lies 0.81 eV below the conduction-band bottom."]}, "run_times": {"this_property": ["Our DFT code, r²SCAN single point, 2 runs (5 atoms): 4 s (54 k-points) and 6 s (256 k-points) on 4 vCPUs (AMD EPYC).", "Our DFT code, r²SCAN single point with band energies, 3 runs (5 atoms): from 4 s (54 k-points, bands at 9 k-points) to 6 s (128 k-points, bands at 4 k-points) on 4 vCPUs, summing to 16 s.", "Our DFT code, HSE06 single point (5 atoms, 54 k-points): 8 s on 16 vCPUs (Intel Xeon).", "Our DFT code, r²SCAN DFPT Γ-point phonons, permittivity and Born charges with their ground state (5 atoms, 5×5×5 k-mesh, 6×6×6 k-mesh for the field's response in a reduced basis, 10×10×10 k-mesh for the sum of the electric susceptibility): 2.3 min on 4 vCPUs (Intel Xeon).", "pydefect, finite-size charge corrections, 7 runs: 1 to 3 s each on 4 vCPUs (AMD EPYC), summing to 14 s.", "Its runs, timed or not, include those on the perfect crystal, and the semilocal search for the defect's structures."]}}